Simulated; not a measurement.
{"formula": "YHf5", "space_group": "P-62m", "property": "electric field gradients and quadrupole couplings", "method": {"name": "r²SCAN", "program": "dft", "known_error": "In our tests on 74 crystals, 83 quadrupole couplings of various elements lay typically 10% from the measured ones, and within 25% four times in five, though small ones can be far off."}, "notes": ["The gradients are for atoms at rest. Vzz is the tensor's principal value of largest size. A coupling is the size of eQVzz/h, for the isotope's tabulated quadrupole moment Q (Stone, IAEA, INDC(NDS)-0833, 2021). A site's number counts its element's sites in the structure's order.", "Spin–orbit coupling is left out, which can move the gradients at and beside Hf. In our tests it moved some heavy elements' by next to nothing, and Bi's in Bi₂Se₃ by over half."], "caution": "Some of these results are doubtful; see the notes after them.", "structure": {"cell": {"a": 5.663, "c": 5.103}, "sites": [["Y", "1a", 0, 0, 0], ["Hf", "2c", "1/3", "2/3", 0], ["Hf", "3g", 0.3529, 0, 0.5]], "relaxed_in": "r²SCAN", "starting_structure": "a calculated one from the Open Quantum Materials Database"}, "values": {"sites": {"Y": {"Vzz_1e21_V_per_m2": 4.93, "asymmetry": 0.0}, "Hf1": {"Vzz_1e21_V_per_m2": 2.12, "asymmetry": 0.0, "Vzz_axis": "along c", "isotope": "177Hf", "quadrupole_coupling_size_MHz": 173, "highest_NQR_line_MHz": 37.0}, "Hf2": {"Vzz_1e21_V_per_m2": 14.3, "asymmetry": 0.69, "Vzz_axis": "along c", "isotope": "177Hf", "quadrupole_coupling_size_MHz": 1169, "highest_NQR_line_MHz": 238}}}, "ground_state": {"method": "r²SCAN", "program": "dft", "energy_above_hull_meV_per_atom": 68, "magnetic_order": "none"}, "notes_on_the_results": {"notes": ["At Y, a coarser mesh of k-points may change the gradient by up to a quarter, or by 0.04 × 10²¹ V/m² where it is small."]}, "run_times": {"this_property": ["r²SCAN single point with electric field gradients (6 atoms, 3,600 k-points): 32 s on 16 vCPUs (Intel Xeon).", "r²SCAN single point with electric field gradients (6 atoms, 1,573 k-points): 30 s on 4 vCPUs (AMD EPYC).", "Together these used 11 vCPU-minutes."]}}